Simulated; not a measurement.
{"formula": "Sr2LaAg6", "space_group": "P6/mmm", "property": "electric field gradients and quadrupole couplings", "method": {"name": "r²SCAN", "program": "dft", "known_error": "In our tests on 74 crystals, 83 quadrupole couplings of various elements lay typically 10% from the measured ones, and within 25% four times in five, though small ones can be far off."}, "notes": ["The gradients are for atoms at rest. Vzz is the tensor's principal value of largest size. A coupling is the size of eQVzz/h, for the isotope's tabulated quadrupole moment Q (Stone, IAEA, INDC(NDS)-0833, 2021)."], "caution": "Some of these results are doubtful; see the notes after them.", "values": {"sites": {"Sr": {"Vzz_1e21_V_per_m2": 0.97, "asymmetry": 0.0, "isotope": "87Sr", "quadrupole_coupling_size_MHz": 7.15, "highest_NQR_line_MHz": 1.19}, "La": {"Vzz_1e21_V_per_m2": -2.84, "asymmetry": 0.0, "Vzz_axis": "along c", "isotope": "139La", "quadrupole_coupling_size_MHz": 14.1, "highest_NQR_line_MHz": 3.03}, "Ag": {"Vzz_1e21_V_per_m2": 8.99, "asymmetry": 0.26}}}, "structure": {"cell": {"a": 8.27, "c": 3.944}, "sites": [["Sr", "2c", "1/3", "2/3", 0], ["La", "1a", 0, 0, 0], ["Ag", "6k", 0.332, 0, 0.5]], "relaxed_in": "r²SCAN", "starting_structure": "a calculated one from the Alexandria database"}, "ground_state": {"method": "r²SCAN", "program": "dft", "energy_above_hull_meV_per_atom": 22, "magnetic_order": "none"}, "notes_on_the_results": {"notes": ["At Sr and Ag, a coarser mesh of k-points may change the gradient by up to a quarter, or by 0.04 × 10²¹ V/m² where it is small."]}, "run_times": {"this_property": ["r²SCAN single point with electric field gradients (9 atoms, 2,100 k-points): 15 s on 16 vCPUs (AMD EPYC).", "r²SCAN single point with electric field gradients (9 atoms, 1,024 k-points): 37 s on 4 vCPUs (AMD EPYC).", "Together these used 6.5 vCPU-minutes."]}}